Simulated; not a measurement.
{"formula": "PrCoIn5", "space_group": "P4/mmm", "property": "plasma frequency and Fermi velocity", "method": {"name": "r²SCAN", "program": "Our DFT code and BoltzTraP2 26.3.1", "known_error": "In our tests on 28 metals, its plasma frequencies missed the measured ones by 13% in the median and were mostly too high, most of all in the magnets Fe and FeSn, at 1.7 and 2.6 times the measured."}, "notes": ["BoltzTraP2 interpolated the bands from 1080 irreducible k-points. The sums over the Fermi surface are at 300 K, without spin–orbit coupling. The plasma frequency is Drude's, unscreened. All electrons are taken to have one mean free path λ, which isn't calculated. Correlations that make electrons heavier are left out.", "These are the figures of the magnetic order that is given, and can change much with that order.", "The remaining notes are on the crystal's structure and ground state.", "Pr is calculated as trivalent, with its 4f electrons held in the core, so their moment and levels are left out. Its PAW file is pslibrary's, regenerated with an added f projector that was set by agreement with VASP.", "r²SCAN puts the magnetic metals Cr, Fe and Co too low in energy beside many of their compounds, so one that has been made can seem unstable, most of all where that element is among its competing phases."], "caution": "The crystal's structure or ground state is in some doubt; see the notes after the results.", "values": {"plasma_frequency_eV": 4.1, "rms_fermi_velocity_1e5_m_per_s": 6.86, "resistivity_times_mean_free_path_1e-16_ohm_m2": 20.5, "lowest_plasma_frequency_eV": 3.25, "highest_plasma_frequency_eV": 4.47, "resistivity_times_mean_free_path_along_best_axis_1e-16_ohm_m2": 17.5, "resistivity_times_mean_free_path_along_worst_axis_1e-16_ohm_m2": 31.1}, "structure": {"cell": {"a": 4.597, "c": 7.59}, "sites": [["Pr", "1a", 0, 0, 0], ["Co", "1b", 0, 0, 0.5], ["In", "1c", 0.5, 0.5, 0], ["In", "4i", 0, 0.5, 0.3122]], "relaxed_in": "r²SCAN", "starting_structure": "a calculated one from the Materials Project"}, "ground_state": {"method": "r²SCAN", "program": "our DFT code", "energy_above_hull_meV_per_atom": 7, "magnetic_order_without_4f_moments": "antiferromagnetic", "kind_of_order_is_decided_in_this_method": false}, "notes_on_the_results": {"notes": ["The plasma frequency is 4.47 eV in the ab plane and 3.25 along c, with a root mean square of 4.10. On their own k-mesh, these sums have 0.31 states per eV and atom at the Fermi level.", "The resistivity times λ is 17.5 × 10⁻¹⁶ Ω m² in the ab plane and 31.1 along c, with a harmonic mean of 20.5.", "The remaining notes are on the crystal's structure and ground state.", "The magnetic order is undecided, since the lowest states are too close to rank with confidence. Only some starts reach its moments, and DFT often gives such a metal moments that the real one lacks, so this one's may not be real."]}, "run_times": {"this_property": ["Our DFT code, r²SCAN single point with band energies, 10 runs (14 atoms, 288 k-points, spin-polarised): from 21 s (bands at 70 k-points) to 74 s (bands at 540 k-points) on 16 vCPUs (AMD EPYC), summing to 7.8 min.", "BoltzTraP2, band interpolation and Boltzmann transport, 5 runs (14 atoms, 14 bands): from 6 s (32 irreducible k-points) to 19 s (1,080 irreducible k-points) on 4 vCPUs (AMD EPYC), summing to 49 s.", "Together these used 2.1 vCPU-hours."]}}